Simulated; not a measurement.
{"material": "amorphous Si₅₅Mg₂₄La₂₁ oxide", "family": "silicate glasses and oxynitrides", "design": {"base": "Si", "second": "Mg", "second_percent": 24, "third": "La", "third_percent": 21, "fourth": null, "fourth_percent": 0, "nitrogen": 0}, "nominal_atomic_percent": {"La": 7.91, "Mg": 9.04, "O": 62.34, "Si": 20.72}, "method": "One cell of this glass, which learned potentials quenched from the melt and DFT then relaxed. One cell's values scatter about the glass's. Springs kept the hot anions from pairing. So fast a quench leaves more disorder than a real glass has, and the composition may really crystallise or unmix. VASP then calculated the cells in r²SCAN+rVV10 at one k-point, without spin. A cell counts as relaxed if no force is over 0.15 eV/Å. A learned potential proposes how the ions follow a strain or a field, and directions in which it slides are pinned. That can leave one cell's modulus a fifth too high. The moduli are Voigt's averages, an upper bound. Neighbours are counted within 1.32 times the cation's usual distance to its three nearest anions, and their means are over the cations. The mean bond length averages each kind of bond's median. The formation energy is from the elements' crystals and molecules, whose runs had their own cutoff and k-meshes, with no correction. The electrons' responses are plain r²SCAN's. The spectrum is of independent electrons on a finer mesh, with the empty bands raised by HSE06's shift. Tauc's line is fitted where α is 30,000 to 200,000 per cm, and no gap is given where it ends well below the cells' lowest transitions. The index is at 633 nm, from ε∞ in a finite field, with that spectrum's dispersion.", "check_against_measurements": {"summary": "Against measurements on dense films and bulk glasses of oxides and oxynitrides, this method's mean error, and its root-mean-square error in a change, were: density 1% low and 5% (45 cases); Young's modulus 18% low and 21% (29 cases); index 1% high and 3% (34 cases); dielectric constant κ 3% low and 37% (76 cases); Tauc gap 13% low and 23% (31 cases, and 1 with no value). Over amorphous materials of all sorts, they were 1% high and 2% for 50 bond lengths, and 1% high and 13% for 53 coordination numbers. No formation energy or thermal conductivity was compared.", "properties": {"density": {"bar": "met", "least_change_taken_as_resolved": "12%"}, "Young's modulus": {"bar": "missed, with an error in a change of 21% (23% among films), against a bar of 11% and 64% for predicting no change", "least_change_taken_as_resolved": "26%"}, "refractive index": {"bar": "missed, with an error in a change of 4.1% among films, against a bar of 3.5% and 19% for predicting no change", "least_change_taken_as_resolved": "7%"}, "dielectric constant κ": {"bar": "missed, with an error in a change of 37% (45% among films), against a bar of 15% and 90% for predicting no change", "least_change_taken_as_resolved": "45%"}, "Tauc gap": {"bar": "missed, with an error in a change of 23%, against a bar of 9% and 39% for predicting no change", "least_change_taken_as_resolved": "26%"}, "mean bond length": {"bar": "missed, with an error in a change of 2.7% among films, against a bar of 2% and 22% for predicting no change", "least_change_taken_as_resolved": "4%"}, "mean coordination number": {"bar": "missed, with an error in a change of 13% (15% among films), against a bar of 10% and 69% for predicting no change", "least_change_taken_as_resolved": "17%"}}}, "atoms_in_the_cell": {"La": 8, "Mg": 9, "O": 63, "Si": 21}, "density_g_per_cm3": 3.51, "youngs_modulus_gpa": 72.264, "mean_coordination": 4.763, "mean_bond_length_angstrom": 1.991, "formation_energy_ev_per_atom": -3.164, "bulk_modulus_gpa": 61.755, "shear_modulus_gpa": 27.688, "failures": [], "structure_from_the_learned_potential": {"cubic_cell_side_angstrom": 11.177, "positions_angstrom": {"La": [[2.644, 8.04, 8.078], [2.114, 4.825, 10.682], [9.275, 9.904, 3.176], [1.483, 7.582, 3.234], [0.346, 0.33, 10.685], [9.272, 2.21, 5.131], [10.503, 7.598, 10.398], [6.636, 8.4, 8.719]], "Mg": [[8.221, 10.229, 10.786], [0.56, 1.994, 8.056], [7.439, 5.28, 8.515], [6.347, 0.844, 7.283], [10.049, 3.692, 10.938], [4.652, 10.699, 9.828], [6.436, 8.141, 4.032], [6.821, 3.043, 11.121], [6.708, 4.939, 2.9]], "O": [[9.377, 0.095, 0.786], [2.985, 8.65, 1.467], [4.643, 8.535, 3.482], [5.532, 1.595, 0.217], [4.5, 8.999, 8.594], [4.476, 5.922, 6.529], [8.264, 8.231, 0.036], [4.055, 3.449, 7.709], [1.931, 7.498, 10.484], [4.955, 3.697, 3.915], [9.524, 1.286, 3.01], [2.834, 2.358, 4.518], [8.216, 1.661, 7.486], [4.012, 5.5, 0.15], [0.631, 2.811, 0.553], [0.002, 4.798, 9.423], [6.083, 1.68, 5.545], [11.168, 5.907, 7.008], [8.87, 11.161, 5.2], [10.138, 2.249, 9.375], [0.531, 3.099, 3.225], [2.852, 5.694, 8.547], [8.027, 8.811, 4.946], [9.864, 5.591, 0.448], [10.354, 7.46, 2.349], [6.989, 10.177, 6.999], [0.398, 8.616, 8.421], [2.23, 4.661, 6.258], [9.844, 4.856, 2.929], [9.171, 6.307, 8.739], [7.483, 3.406, 3.981], [7.291, 8.899, 2.375], [4.773, 1.4, 2.815], [2.877, 3.001, 2.047], [4.656, 1.008, 8.471], [7.195, 0.676, 2.023], [6.935, 6.565, 7.066], [1.128, 0.482, 4.764], [0.54, 5.48, 4.491], [1.258, 0.818, 2.093], [5.85, 7.263, 0.822], [0.409, 2.496, 6.13], [2.209, 2.261, 9.218], [2.986, 10.464, 3.291], [4.948, 10.447, 1.448], [0.234, 0.068, 8.206], [2.727, 10.186, 10.416], [1.188, 5.446, 2.031], [7.774, 3.513, 9.442], [7.943, 6.433, 2.087], [6.359, 4.21, 6.172], [0.482, 9.689, 3.302], [6.253, 6.228, 4.446], [9.422, 3.977, 7.527], [0.614, 9.368, 0.462], [1.837, 7.292, 5.673], [6.173, 5.994, 9.77], [8.603, 2.671, 0.789], [9.554, 9.471, 7.017], [2.58, 1.352, 6.877], [9.744, 9.905, 9.619], [6.539, 10.26, 9.99], [6.297, 4.626, 0.96]], "Si": [[7.314, 7.768, 1.256], [3.471, 4.897, 7.298], [1.464, 10.948, 3.367], [6.199, 3.125, 4.945], [1.328, 2.45, 1.956], [3.874, 2.623, 3.318], [1.179, 5.848, 5.934], [2.137, 8.929, 0.063], [1.738, 1.766, 5.557], [9.545, 6.118, 1.932], [8.284, 9.926, 6.092], [5.574, 5.799, 0.075], [5.616, 0.774, 1.568], [10.261, 5.265, 8.174], [4.034, 9.53, 2.434], [3.424, 1.988, 8.149], [0.275, 4.691, 3.113], [10.572, 9.869, 8.197], [8.678, 1.324, 1.646], [6.038, 5.81, 5.988], [8.83, 2.717, 8.502]]}}, "structure_relaxed_by_dft": {"cubic_cell_side_angstrom": 11.147, "positions_angstrom": {"La": [[2.654, 8.009, 8.072], [2.113, 4.747, 10.667], [9.288, 9.863, 3.122], [1.555, 7.524, 3.229], [0.381, 0.348, 10.636], [9.246, 2.21, 5.102], [10.485, 7.584, 10.394], [6.675, 8.366, 8.73]], "Mg": [[8.22, 10.237, 10.748], [0.551, 2.019, 8.028], [7.401, 5.263, 8.494], [6.322, 0.795, 7.253], [10.018, 3.683, 10.907], [4.641, 10.631, 9.767], [6.446, 8.121, 4.029], [6.797, 3.064, 11.093], [6.685, 4.924, 2.901]], "O": [[9.38, 0.118, 0.768], [2.982, 8.643, 1.467], [4.644, 8.48, 3.467], [5.497, 1.636, 0.217], [4.533, 8.94, 8.576], [4.458, 5.891, 6.508], [8.232, 8.233, 0.028], [4.067, 3.44, 7.728], [1.894, 7.457, 10.493], [4.913, 3.717, 3.908], [9.527, 1.303, 2.989], [2.809, 2.35, 4.493], [8.183, 1.651, 7.426], [3.973, 5.519, 0.2], [0.599, 2.768, 0.56], [11.146, 4.781, 9.403], [5.972, 1.67, 5.549], [11.128, 5.894, 6.983], [8.83, 11.125, 5.136], [10.087, 2.239, 9.345], [0.512, 3.085, 3.229], [2.843, 5.667, 8.545], [8.075, 8.739, 4.9], [9.813, 5.568, 0.446], [10.329, 7.457, 2.303], [6.978, 10.103, 6.934], [0.415, 8.585, 8.399], [2.218, 4.616, 6.258], [9.798, 4.861, 2.94], [9.131, 6.301, 8.73], [7.435, 3.371, 3.964], [7.256, 8.918, 2.364], [4.783, 1.414, 2.817], [2.852, 2.979, 2.022], [4.63, 0.979, 8.447], [7.191, 0.687, 1.99], [6.907, 6.562, 7.053], [1.134, 0.456, 4.791], [0.551, 5.468, 4.473], [1.255, 0.786, 2.118], [5.813, 7.285, 0.807], [0.383, 2.515, 6.101], [2.198, 2.263, 9.228], [3.015, 10.436, 3.319], [4.945, 10.43, 1.445], [0.254, 0.083, 8.186], [2.726, 10.132, 10.359], [1.185, 5.413, 2.011], [7.708, 3.49, 9.391], [7.899, 6.445, 2.087], [6.349, 4.193, 6.16], [0.523, 9.61, 3.333], [6.231, 6.211, 4.429], [9.383, 3.973, 7.504], [0.605, 9.373, 0.473], [1.869, 7.251, 5.669], [6.133, 5.981, 9.746], [8.578, 2.693, 0.78], [9.567, 9.467, 6.969], [2.552, 1.393, 6.874], [9.721, 9.867, 9.578], [6.55, 10.287, 9.925], [6.275, 4.639, 0.97]], "Si": [[7.278, 7.78, 1.252], [3.461, 4.873, 7.293], [1.483, 10.891, 3.394], [6.148, 3.104, 4.937], [1.303, 2.415, 1.966], [3.855, 2.623, 3.3], [1.178, 5.817, 5.924], [2.12, 8.903, 0.071], [1.719, 1.776, 5.543], [9.501, 6.115, 1.926], [8.29, 9.877, 6.037], [5.534, 5.808, 0.089], [5.608, 0.791, 1.555], [10.225, 5.261, 8.156], [4.044, 9.507, 2.435], [3.416, 1.984, 8.151], [0.261, 4.677, 3.104], [10.567, 9.844, 8.169], [8.675, 1.342, 1.631], [6.021, 5.791, 5.973], [8.782, 2.701, 8.461]]}}, "run_times": ["melt and quench on the learned potential PET-MAD-S 1.6 (with VASP's single points, to correct its pressure), 6 runs (98 to 101 atoms): 6,302 to 7,683 s each on 4 vCPUs (AMD EPYC).", "r²SCAN+rVV10 relaxation in VASP, 6 runs (98 to 101 atoms): 430 to 1,941 s each on 16 vCPUs (AMD EPYC, Intel Xeon).", "r²SCAN response to a field in VASP, 4 runs (98 to 101 atoms): 2,170 to 2,863 s each on 16 vCPUs (AMD EPYC).", "r²SCAN+rVV10 force constants in VASP, 4 runs (98 to 101 atoms): 563 to 1,253 s each on 16 vCPUs (AMD EPYC, Intel Xeon).", "r²SCAN+rVV10 elastic constants in VASP, 6 runs (98 to 101 atoms): 872 to 1,918 s each on 16 vCPUs (AMD EPYC, Intel Xeon).", "HSE06 levels in VASP, 4 runs (98 to 101 atoms): 125 to 272 s each on 16 vCPUs (AMD EPYC, Intel Xeon).", "r²SCAN optical spectrum in VASP, 4 runs (98 to 101 atoms): 655 to 886 s each on 16 vCPUs (AMD EPYC).", "r²SCAN response to a field in VASP (again, by damped steps, as the Born charges had missed their sum rule), 2 runs (98 to 101 atoms): 2,298 to 2,636 s each on 16 vCPUs (AMD EPYC)."]}